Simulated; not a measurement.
{"formula": "CaPd2Si2", "space_group": "I4/mmm", "property": "barrier to an atom's migration", "of": {"atom": "Ca", "mechanism": "vacancy", "path": "the easiest"}, "method": {"name": "r²SCAN in a supercell, on paths from nudged elastic bands in the learned potential PET-MAD", "program": "The DFT code, with UPET 0.3.1 and ASE 3.30 for the paths", "known_error": ""}, "notes": ["The barrier is the least energy, above the lowest form of one isolated vacancy, at which the hops that were found join into an endless path. The energy to make the vacancy, its binding to other defects, and zero-point motion are left out.", "The supercell has 45 atoms and repeats every 9.9 Å, with the crystal's lattice held. The vacancy is neutral, since the crystal is a metal.", "The potential's own figures, the neighbours at the saddle and the size corrections come from structures that the learned potential PET-MAD relaxed and DFT didn't. The potential was trained on r²SCAN.", "For the vacancy and the saddle, DFT's energy is that of a structure which the potential relaxed and DFT didn't, since DFT's forces on it were already small. Only hops between Ca's own sites were tried, though in an alloy a path through another element's may be lower.", "Each energy has its own size correction, for the strain between the defect and its periodic copies, which the potential finds in a cell of 270 atoms.", "The search follows a limited number of forms and hops, and can miss a lower path.", "Fixed settings of the search for hops, unless a run says otherwise: BFGS relaxes the defect's forms to 0.015 eV/Å or for 150 steps, whichever comes first. Each hop is first relaxed halfway along, in up to 5 of the roomiest ways past the atoms in between. Only hops that may bear on a barrier, and a few more, get a band, by one of those ways. Another way gets one only if its middle lies below that band's top, so a lower way can be missed. A band starts with 5 to 9 images between its ends, and has springs of 1 eV/Å² and the improved tangent. FIRE moves it to 0.3 eV/Å or for 25 steps, and then, with its top image climbing and looser limits for the others, to 0.04 eV/Å or for 80 steps. A band that passes a resting place is split there. A top image that hasn't settled is then moved on its own, by BFGS. A hop is given up if its ends relax to other places, if over 0.12 eV/Å is left on its top image, or if an atom jumps over 2.2 Å between images. In a larger cell BFGS relaxes each form and saddle to 0.01 eV/Å or for 110 steps, with a saddle kept from moving along its unstable mode, or along its band if none is found. It counts as lost there if its fastest atom's distance to one of its 4 nearest neighbours changes by over 0.3 Å. Any band still running 120 minutes into the search is stopped, and so is any relaxation at 180 minutes.", "Fixed settings of the denser bands in PET-MAD: up to 12 hops that still have no saddle, and may decide the easiest path or the barrier that was asked for, get such bands from two starts, and keep the lower. Those have 7 to 35 images between their ends, whatever number the run has set, and springs of 5 eV/Å². FIRE moves them whole for up to 250 steps, and only then do their top images climb, by BFGS. They are given up 220 minutes into the search, and in this potential the search's other two limits on time are 180 minutes longer than usual.", "Fixed settings of DFT's correction of a hop: it takes up to 10 quasi-Newton steps, which start from the potential's force constants and move no atom over 0.2 Å. They end once the next is predicted to change the energy by under 0.02 eV, or 0.06 after the last that is allowed, and that change is added. A saddle whose first forces reach 0.15 eV/Å (rms) is also tested by a step off it, if any step is left."], "caution": "Some of these results are doubtful; see the notes after them.", "structure": {"cell": {"a": 4.189, "c": 9.893}, "sites": [["Ca", "2a", 0, 0, 0], ["Pd", "4d", 0, 0.5, 0.25], ["Si", "4e", 0, 0, 0.3792]], "relaxed_in": "r²SCAN", "starting_structure": "a calculated one from the Materials Project"}, "values": {"barrier_eV": 3.38, "path_crosses_the_crystal": "in the ab plane", "hops_calculated_in_DFT": [{"between": "two Ca sites", "length_Å": 4.19, "direction": "along a", "saddle_above_the_lowest_form_eV": 3.38}], "neighbours_of_the_moving_atom": {"at_the_limiting_saddle": "2 Pd at 2.70 Å and 4 Si at 2.71 Å", "nearest_other_atom_there": "Pd at 3.84 Å", "nearest_Pd_there_had_they_not_moved": "2.47 Å", "nearest_Pd_when_it_is_on_its_lattice_site": "8 at 3.24 Å"}, "size_correction_in_the_barrier_eV": -0.01, "by_the_learned_potential_alone": {"barrier_eV": 3.5, "energies_along_the_limiting_hop_without_size_correction_eV": [0.0, 0.45, 1.62, 2.94, 3.51, 2.97, 1.78, 0.52, 0.0], "limiting_hop_bows_by_Å": 0.0}}, "ground_state": {"method": "r²SCAN", "program": "dft", "energy_above_hull_meV_per_atom": 0, "magnetic_order": "none"}, "notes_on_the_results": {"notes": ["On the potential's vacancy and saddle, r²SCAN found forces of 0.06 eV/Å (rms), for which the change from relaxing, under 0.02 eV, was only estimated.", "Of 3 candidate hops, the potential has a finished band for 1. The search dropped 1 of the 3 beforehand, for lying over about 5 eV halfway or for sliding to another resting place. Those with no finished band include one of 5.92 Å along ⟨110⟩, whose roughly relaxed middle lies at 4.78 eV.", "No barrier is given for all three directions, since the search in the learned potential found no path in all three directions among the hops of up to 6.3 Å that it screened. It dropped 1 of those, for lying over about 5 eV halfway or for sliding to another resting place. Longer hops weren't tried.", "The potential's own barrier is rough, as any over 3 eV is, since a potential learns few cells that are so squeezed.", "In the supercell the potential has 3.51 eV for the saddle that limits its own easiest path, and on the same structures, with no atom moved, a second potential, PET-OMat, has 3.29 eV."]}, "run_times": {"this_property": ["The learned potential PET-MAD, relaxations and nudged elastic bands for a vacancy's hops, then single points of the smaller cell in PET-OMat (44 atoms, at least 1 path, minima and saddles relaxed again with 269 atoms): 81 s on 16 vCPUs (AMD EPYC).", "The learned potential PET-MAD, finite-difference Hessian to precondition DFT's steps, 2 runs (44 atoms): 33 s each on 4 vCPUs (AMD EPYC).", "r²SCAN single point, 2 runs (44 atoms, 96 k-points): 13 to 28 s each on 16 vCPUs (AMD EPYC).", "Together these used 37 vCPU-minutes."]}}